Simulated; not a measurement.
{"formula": "Ba6IrBi2", "space_group": "P2_1/c", "property": "magnetic ground state among collinear orders", "method": {"name": "r²SCAN+rVV10", "program": "dft", "known_error": "On metals with no moment on V to Ni or in an f shell in our tests, it told rightly whether a magnet has a net moment or is an antiferromagnet in 4 of 7, gave moments to 7 of 18 that have no magnetic order, and made weak magnets' moments several times too large. Its competing phases and elements may have used any of our builds. Put on one zero, their energies agreed within 0.13 meV per atom in nine of ten, but about one magnetic run in fifty ended in another state."}, "notes": ["The moments are spins alone, and a site's is that within a sphere whose radius is about 0.4 of its atom's shortest bond.", "A label such as Ba2 counts that element's sites, in the structure's order.", "The values with spin–orbit coupling rest on a further run, with no atom moved and the spins started along c. All the others leave it out.", "The polarisation is averaged over about 0.1 eV.", "r²SCAN+rVV10 can give a metal moments that are too large, or that the real one lacks, and can choose the wrong order."], "caution": "Some of these results are doubtful; see the notes after them.", "structure": {"cell": {"a": 7.855, "b": 9.351, "c": 13.375, "beta": 124.31}, "sites": [["Ba", "4e", 0.1341, 0.0348, 0.255], ["Ba", "4e", 0.2121, 0.7058, 0.0568], ["Ba", "4e", 0.3741, 0.1618, 0.0539], ["Ir", "2a", 0, 0, 0], ["Bi", "4e", 0.2937, 0.1071, 0.7427]], "relaxed_in": "r²SCAN+rVV10", "starting_structure": "a calculated one from the Alexandria database"}, "values": {"magnetic_order": "ferromagnetic", "kind_of_order_is_decided_in_this_method": true, "net_moment_μB_per_formula_unit": 0.98, "magnetisation_T": 0.028, "site_moments_μB": {"Ba2": 0.04, "Ir": -0.04}, "spin_polarisation_at_fermi_level_percent": 82, "with_spin_orbit": {"net_spin_moment_μB_per_formula_unit": 0.94}, "without_it_on_the_same_k_points": {"net_spin_moment_μB_per_formula_unit": 0.97}, "list_of_orders": [{"order": "parallel spins", "energy_meV_per_magnetic_atom": 0}, {"order": "no moments", "energy_meV_per_magnetic_atom": 163}]}, "ground_state": {"method": "r²SCAN+rVV10", "program": "dft", "energy_above_hull_meV_per_atom": 57}, "notes_on_the_results": {"notes": ["By their coarse meshes of k-points, the list's energies can be several meV off.", "This is the lowest state found from six collinear starts. The list's distances and energies, per Ir, are from rougher runs with fewer k-points, on the structure relaxed from parallel spins. With the two compared states relaxed and with the full k-points, the best other state lies 88 meV per Ir higher. Most of the moment lies outside the spheres of the atoms that count as magnetic, so these energies aren't couplings between those atoms' spins.", "The minority spin has a gap of 0.16 eV, with the Fermi level within 0.05 eV of its upper edge.", "Spin–orbit coupling takes the ground state's density of states at the Fermi level from 0.24 to 0.33 per eV per atom."]}}